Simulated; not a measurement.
{"formula": "BN", "crystal": "cubic BN", "space_group": "F-43m", "property": "how much a point defect lowers the lattice thermal conductivity", "of": {"defect": "Cl between the atoms", "charge": 1, "unpaired_electrons": 0, "masses_amu": {"Cl": 35.4}, "1e20_per_cm3_as_percent_of_the_atoms": 0.059}, "series": ["Defects between the atoms in cubic BN, at a charge of +1, as scatterers of heat", "Cl between the atoms in cubic BN, at each charge, as a scatterer of heat", "Cl between the atoms in different crystals, at a charge of +1, as a scatterer of heat"], "method": {"programs": "VASP 6.6.1 for the forces, phono3py 4.13 for three-phonon scattering and the Boltzmann equation, FourPhonon 1.3 for four-phonon scattering, and our own scripts for the sum over the three lowest branches, isotope scattering (by Tamura's formula), relaxations, force constants and T-matrix", "steps": ["The defect's spin and starting structure were taken from a separate search of ours in VASP, among several structures. ", "It was relaxed in r²SCAN in supercells of 64 and 216 sites, and from r²SCAN's structure in HSE06 and in PBEsol in 64, each at that method's own lattice constants, in a uniform background charge. Since one k-point can distort a defect in the small supercell, r²SCAN relaxed it there with 4 symmetric ones, and the force that one alone then leaves was taken out of the other two methods' relaxations. Its distances and stretching constants are given for the large supercell in r²SCAN, and for the small one in the other two.", "In each of those, force constants were calculated for the guest and its first neighbours, and for any far-moved or spin-bearing atoms and their neighbours, by moves of ±0.02 Å, with symmetry used for equivalent atoms. In r²SCAN's small supercell that was done for the nearest 17 atoms, out to about the second neighbours, and every method takes the outer ones' part from there. HSE06 and PBEsol take the change from the small supercell to the large one from r²SCAN. Further out, to about 7 Å, the change in the force constants comes from the defect's strain and the pure crystal's third-order constants.", "Each phonon's rate of scattering is the T-matrix's, which holds to all orders for one defect in an endless crystal (after Mingo and others, 2010). It's averaged over the defect's orientations, multiplied by the concentration, and added to the phonon's other rates. A rate that is given for a frequency is a weighted mean over the phonons within about 12% of it, each scaled to it as the fourth power (or within about 20% and as the square, for the pure crystal's). So near a sharp resonance it can be far from the rate at that very frequency. Mass and bonds interfere, so their separate parts don't add up to the whole. A resonance here is a frequency at which one scattering channel's phase shift rises through an odd multiple of π/2, where that channel scatters as strongly as it can. It may be sharp or very broad, and is counted only if the shift goes on by at least 0.1π before it falls back. The shifts are found with the crystal's spectrum smoothed over about 0.2% of its highest frequency, so a resonance that needs a sharper feature of that spectrum, such as a flat band's edge, isn't counted. In 200 tests on coarser grids of frequencies and wavevectors, 96% gave the same result within 3%. In the others the lowest resonance moved by up to 60%, or was found on only one grid.", "The pure crystal was relaxed in each method, at 0 K and with no thermal expansion. HSE06's was relaxed in r²SCAN with the hybrid's change in the forces and stress added, as found in a supercell of 64 atoms.", "Its harmonic force constants come from moving each atom by ±0.02 Å, in r²SCAN in a supercell of 216 atoms. HSE06's and PBEsol's are those, plus the method's own difference from r²SCAN in 64 atoms. Each supercell has one k-point, away from Γ, and a cutoff of 420 eV. The dipoles' long-range part has VASP's Born charges in PBEsol, and the electronic permittivity in r²SCAN from our DFT code. It's multiplied by 0.97 in HSE06 and 0.83 in PBEsol, as fitted to their distant force constants.", "Its third- and fourth-order constants were fitted to the forces in small, randomly shaken supercells, in r²SCAN and in PBEsol. HSE06 has no fit of its own. It takes r²SCAN's, with the third order multiplied by 1.06, the ratio of the two methods' cubic forces in one shaken supercell.", "The conductivity is the lattice's alone, with three-phonon, four-phonon and natural isotope scattering, and is a mean over directions unless one is named. Relaxation times were summed over a mesh of 29,791 wavevectors, except in the three lowest branches, which our own script summed over 6,000 distinct ones that crowd towards Γ. There the three- and four-phonon rates are interpolated, with the three-phonon ones near Γ calculated on meshes two and four times as fine. For longer waves than were calculated, both are taken to fall as the square of the frequency. What the full solution of the Boltzmann equation adds to the relaxation times' result was taken from a mesh of 9,261 wavevectors, and the tunnelling between branches was added."], "known_error": "This method missed our pass mark against measurements at 300 K. For 11 impurities that give few free carriers, r²SCAN's added thermal resistivity is typically off by a factor of 1.6, either way, where the mark was 1.5. The worst three are off by 2.5 to 3, and the conductivity itself typically by 22%. Of 21 pairs of their samples that differ clearly, 15 are in the right order. A twelfth impurity gave no result. No interstitial is in that check. It's much worse for dopants that give free carriers. For five in Si, 3C-SiC and GaN, the measured added resistivity is typically four times r²SCAN's, and can be far more, probably because the carriers' own scattering is left out. So these values aren't those of a crystal with that many free carriers. The change in the force constants is cut off beyond the nearest atoms, in every method alike. Against r²SCAN's own forces for a frozen sound wave, on ten dopants, that put the bonds' part of the scattering off by about 10% in the middle of the acoustic band, and by a typical factor of 1.5 (2.7 at worst) at the lowest frequencies tested, either way. Against published calculations of 12 defects, r²SCAN's added resistivity is within 40% for nine. For three shallow dopants it's about two to four times smaller than theirs, which we haven't explained."}, "structure": {"host": {"sites_in_r²SCAN": [["B", "4a", 0.0, 0.0, 0.0], ["N", "4c", 0.25, 0.25, 0.25]], "starting_structure": "a measured one from the Crystallography Open Database"}, "the_guest's_place_in_r²SCAN_as_fractions_of_the_cell": [0.5, 0.0, 0.743], "nearby_atoms_in_r²SCAN_in_Å_from_the_guest_with_x_along_a_and_y_in_the_plane_of_a_and_b": [["Cl", 0.0, 0.0, 0.0], ["B", 0.0, 0.0, -1.6], ["N", 1.18, 1.18, 0.19], ["N", -1.18, -1.18, 0.19], ["B", -1.93, -0.06, 1.02], ["B", 0.06, 1.93, 1.02], ["B", -0.06, -1.93, 1.02], ["B", 1.93, 0.06, 1.02], ["N", -0.92, 0.92, 1.9], ["N", 0.92, -0.92, 1.9], ["N", -0.95, 0.95, -2.0], ["N", 0.95, -0.95, -2.0], ["B", -1.8, 1.8, -0.88], ["B", 1.8, -1.8, -0.88], ["B", 0.0, 0.0, 2.78]]}, "notes": {"on all the methods": ["These values are for this defect alone, spread at random, with no clusters or precipitates. The higher concentrations may be far more than the crystal can dissolve.", "A charged defect comes with free carriers or with other defects that balance its charge, and their own scattering is left out, as is any heat that carriers conduct. For a shallow dopant, the free carriers can scatter more than the dopant does.", "The charge's pull on the ions is included only within the supercell. In 16 tests in r²SCAN, carrying it on to 11 Å by Coulomb's law typically raised the added resistivity by about 10% (from −4 to +21%), so it's probably a little low here, unless other charges screen that pull. The rates at the lowest frequencies typically rose by half, and at most nearly threefold, while some others fell. In 56 more tests it moved the lowest resonance by over 10% in about a tenth, and at most by a factor of two.", "Spin–orbit coupling is left out.", "In r²SCAN, the added resistivity at 1e20 per cm³ changes by 0.76% without the finest mesh of wavevectors, by relaxation times, and by 0.78% if the second neighbours' own force constants come from the strain alone.", "In the small supercell, one k-point leaves a force of up to 0.34 eV/Å in r²SCAN on the structure that was relaxed with several. So the defect feels its periodic images strongly there, and the other methods' differences from r²SCAN are less sure.", "The pure crystal's own force constants and scattering rates were calculated once beforehand, in 86 core-hours, which the runs below leave out.", "VASP prints its BRMIX warning once in a charged cell's first, rough run, since that starts from neutral atoms' density. That one is harmless."], "on r²SCAN": ["One distortion of the atoms around the defect is nearly unstable, with 3.4% of its stiffness in the pure crystal. Small errors in the force constants then matter much, so these values are rough.", "Left free, it lost some of the symmetry of r²SCAN's structure in the small supercell, but gained under 1 meV by that. The single k-point lacks that symmetry too and is the likely cause, so it was relaxed again with the symmetry held, and that is the structure used."]}, "run_times": ["r²SCAN relaxation in VASP (65 atoms): 300 s on 32 vCPUs (AMD EPYC).", "r²SCAN relaxation in VASP, 3 runs (65 to 217 atoms): 25 to 1,484 s each on 16 vCPUs (AMD EPYC, Intel Xeon).", "r²SCAN force constants in VASP, 4 runs (65 to 217 atoms): 613 to 2,884 s each on 16 vCPUs (AMD EPYC, Intel Xeon).", "the change in the force constants, and the supercell's stability, 16 runs: 1 to 3 s each on 4 vCPUs (AMD EPYC, Intel Xeon).", "the T-matrix, and the Boltzmann equation in phono3py: 376 s on 16 vCPUs (AMD EPYC).", "the scattering's phase shifts, for any resonances: 77 s on 16 vCPUs (Intel Xeon).", "HSE06 relaxation in VASP, 2 runs (65 atoms): 181 to 279 s each on 16 vCPUs (AMD EPYC, Intel Xeon).", "HSE06 force constants in VASP (65 atoms): 868 s on 16 vCPUs (Intel Xeon).", "the T-matrix, and the Boltzmann equation in phono3py, with no result: 22 s on 16 vCPUs (Intel Xeon).", "PBEsol relaxation in VASP, 5 runs (65 atoms): 15 to 109 s each on 16 vCPUs (AMD EPYC, Intel Xeon).", "PBEsol force constants in VASP, 5 runs (65 atoms): 178 to 449 s each on 16 vCPUs (AMD EPYC, Intel Xeon).", "PBEsol relaxation in VASP, 3 runs (65 atoms): 72 to 245 s each on 32 vCPUs (AMD EPYC)."]}